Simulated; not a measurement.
{"formula": "TaNi2Se2S", "space_group": "P2_1/m", "property": "Bader charges", "method": {"name": "r²SCAN+rVV10, with Bader's analysis of the density", "program": "our DFT code", "known_error": "In our tests on over 100 crystals, our DFT code's and VASP's mean charges of an element differed by 0.01 e in the median, and by about 0.3 e at most, in perchlorates, where our DFT code's match a calculation with all the electrons."}, "notes": ["Sites are numbered by element in the order of the structure's list, and are given only where an element's atoms differ by 0.05 e or more.", "A Bader charge is not an oxidation state: in a salt it's usually smaller, and in an alloy it also counts how the atoms share the space.", "Our own script averages the atoms' charges, and gives any maximum of the density on a bond between two like atoms of a non-metal or metalloid to those atoms.", "Electrons between the atoms, as in an electride, count as an atom's unless the density has a maximum there.", "The values leave out spin–orbit coupling."], "structure": {"cell": {"a": 6.834, "b": 3.541, "c": 9.487, "beta": 104.05}, "sites": [["Ni", "2e", 0.0614, 0.25, 0.4315], ["Ni", "2e", 0.5879, 0.25, 0.0856], ["Ta", "2e", 0.2176, 0.25, 0.7084], ["Se", "2e", 0.7119, 0.25, 0.4901], ["Se", "2e", 0.9572, 0.25, 0.1683], ["S", "2e", 0.5563, 0.25, 0.8417]], "relaxed_in": "r²SCAN+rVV10", "starting_structure": "a calculated one, made by putting other elements into a structure from the Materials Project or the Crystallography Open Database and relaxing it with the learned potential PET-OMat"}, "values": {"mean_charges_e": {"Ni": 0.15, "Ta": 1.69, "Se": -0.64, "S": -0.72}, "charges_of_unlike_sites_e": {"Ni1": 0.01, "Ni2": 0.29, "Se1": -0.6, "Se2": -0.68}, "mean_basin_volumes_Å3": {"Ni": 11.6, "Ta": 12.9, "Se": 26.0, "S": 23.2}}, "ground_state": {"method": "r²SCAN+rVV10", "program": "our DFT code", "energy_above_hull_meV_per_atom": 42, "magnetic_order": "none"}, "run_times": {"this_property": ["Our DFT code, r²SCAN+rVV10 single point with Bader charges (12 atoms, 400 k-points): 23 s on 16 vCPUs (AMD EPYC)."]}}